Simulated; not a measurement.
{"formula": "NaBaAs2", "space_group": "Pnma", "property": "electric field gradients and quadrupole couplings", "method": {"name": "r²SCAN+rVV10", "program": "dft", "known_error": "In our tests on 74 crystals, 83 quadrupole couplings of various elements lay typically 10% from the measured ones, and within 25% four times in five, though small ones can be far off."}, "notes": ["The gradients are for atoms at rest. Vzz is the tensor's principal value of largest size. A coupling is the size of eQVzz/h, for the isotope's tabulated quadrupole moment Q (Stone, IAEA, INDC(NDS)-0833, 2021). A site's number counts its element's sites in the structure's order."], "caution": "Some of these results are doubtful; see the notes after them.", "structure": {"cell": {"a": 8.555, "b": 4.628, "c": 11.264}, "sites": [["Na", "4c", 0.0049, 0.25, 0.1111], ["Ba", "4c", 0.1214, 0.25, 0.6298], ["As", "4c", 0.1791, 0.25, 0.3311], ["As", "4c", 0.2345, 0.25, 0.9147]], "relaxed_in": "r²SCAN+rVV10", "starting_structure": "a calculated one from the Alexandria database"}, "values": {"sites": {"Na": {"Vzz_1e21_V_per_m2": 1.07, "asymmetry": 0.93, "isotope": "23Na", "quadrupole_coupling_size_MHz": 2.68, "highest_NQR_line_MHz": 1.52}, "Ba": {"Vzz_1e21_V_per_m2": 6.5, "asymmetry": 0.78, "isotope": "137Ba", "quadrupole_coupling_size_MHz": 37.1, "highest_NQR_line_MHz": 20.4}, "As1": {"Vzz_1e21_V_per_m2": 29.4, "asymmetry": 0.48, "Vzz_axis": "along b", "isotope": "75As", "quadrupole_coupling_size_MHz": 221, "highest_NQR_line_MHz": 115}, "As2": {"Vzz_1e21_V_per_m2": 28.2, "asymmetry": 0.52, "Vzz_axis": "along b", "isotope": "75As", "quadrupole_coupling_size_MHz": 212, "highest_NQR_line_MHz": 111}}}, "ground_state": {"method": "r²SCAN+rVV10", "program": "dft", "energy_above_hull_meV_per_atom": 42, "magnetic_order": "none"}, "notes_on_the_results": {"notes": ["By Löwdin's projections, As1's p orbital along the axis of Vzz holds 0.90 electrons, and the two across it 1.42 each on average; As2's p orbital along the axis of Vzz holds 0.93 electrons, and the two across it 1.43 each on average. These counts move charge from anions to cations, so they compare only between sites with like neighbours, and to about 0.03 electron. In our tests such counts followed large changes of a gradient, but not always those of about 10%.", "At Na and Ba, a coarser mesh of k-points may change the gradient by up to a quarter, or by 0.04 × 10²¹ V/m² where it is small.", "Where the asymmetry is near 1, Vzz's sign and axis say little."]}, "run_times": {"this_property": ["r²SCAN+rVV10 single point with electric field gradients, 2 runs (16 atoms): 18 s (192 k-points) and 37 s (400 k-points) on 16 vCPUs.", "r²SCAN+rVV10 single point (16 atoms, 216 k-points): 28 s on 16 vCPUs (Intel Xeon).", "Together these used 22 vCPU-minutes."]}}